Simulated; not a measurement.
{"formula": "Ba2ZnBi2", "space_group": "Ibam", "property": "shifts of the vibrations at Γ with pressure", "method": {"name": "harmonic modes at Γ, from force constants by displacements in r²SCAN+rVV10, in cells with 1% less and more volume, with the shape and atoms relaxed", "program": "The DFT code, with our own scripts for the modes and their slopes", "known_error": "In our tests on 14 insulators without moments, half of 62 measured slopes, all under 10 cm⁻¹ per GPa, were met within 0.4, and nine in ten within 1.1."}, "notes": ["A Grüneisen parameter is −d ln ν/d ln V, and a slope is that times the frequency over the bulk modulus, both at zero pressure and 0 K.", "Under 50 cm⁻¹ neither a Grüneisen parameter nor a slope counts as a value, since a small error in the forces can change them much.", "In our tests, two codes' Grüneisen parameters differed by up to 0.15 for lines above 170 cm⁻¹, and mostly by up to 0.4 for those from 90 to 150, and none under 90 was compared. For a line near 90 cm⁻¹ that pressure softens fast, they were −5.9 and −4.4.", "Polar modes are taken at their transverse frequencies.", "The vibrations are calculated without spin–orbit coupling, which can shift them with such heavy atoms.", "The remaining notes are on the crystal's structure and ground state.", "Without spin–orbit coupling, the gap in r²SCAN+rVV10 of a compound of Pb, Bi or Po can be far wider than the real one, as it is in PbTe and Bi₂Te₃.", "With spin–orbit coupling a gap in r²SCAN+rVV10 is usually too narrow, so it needn't be nearer the real one than the gap without."], "structure": {"cell": {"a": 7.299, "b": 14.372, "c": 7.096}, "sites": [["Ba", "8j", 0.207, 0.3647, 0], ["Zn", "4a", 0, 0, 0.25], ["Bi", "8j", 0.2088, 0.1129, 0]], "relaxed_in": "r²SCAN+rVV10", "starting_structure": "a measured one from the Crystallography Open Database"}, "values": {"highest_mode_slope_cm-1_per_GPa": 5.7, "highest_mode_gruneisen_parameter": 1.2, "least_gruneisen_parameter_of_modes_from_50_cm-1": 0.2, "modes": [{"frequency_cm-1": 45, "symmetry": "B1g", "allowed_in": "Raman", "gruneisen_parameter": null, "slope_cm-1_per_GPa": null, "kinetic_energy_and_motion": "Bi 79%, Ba 21%"}, {"frequency_cm-1": 48, "symmetry": "Ag", "allowed_in": "Raman", "gruneisen_parameter": null, "slope_cm-1_per_GPa": null, "kinetic_energy_and_motion": "Bi 68%, Ba 32%"}, {"frequency_cm-1": 53, "symmetry": "B2u", "allowed_in": "infrared", "gruneisen_parameter": 0.4, "slope_cm-1_per_GPa": 0.6, "kinetic_energy_and_motion": "Bi 66%, Ba 33%"}, {"frequency_cm-1": 56, "symmetry": "B3g", "allowed_in": "Raman", "gruneisen_parameter": 0.6, "slope_cm-1_per_GPa": 1.1, "kinetic_energy_and_motion": "Bi 53%, Ba 47%"}, {"frequency_cm-1": 63, "symmetry": "B3u", "allowed_in": "infrared", "gruneisen_parameter": 0.8, "slope_cm-1_per_GPa": 1.5, "kinetic_energy_and_motion": "Ba 50%, Bi 39%"}, {"frequency_cm-1": 64, "symmetry": "B1g", "allowed_in": "Raman", "gruneisen_parameter": 0.6, "slope_cm-1_per_GPa": 1.1, "kinetic_energy_and_motion": "Bi 49%, Ba 37%"}, {"frequency_cm-1": 64, "symmetry": "Au", "allowed_in": "neither Raman nor infrared", "gruneisen_parameter": 0.8, "slope_cm-1_per_GPa": 1.5, "kinetic_energy_and_motion": "Ba 61%, Bi 39%"}, {"frequency_cm-1": 65, "symmetry": "B2g", "allowed_in": "Raman", "gruneisen_parameter": 0.2, "slope_cm-1_per_GPa": 0.4, "kinetic_energy_and_motion": "Bi 76%, Ba 19%"}, {"frequency_cm-1": 70, "symmetry": "B3u", "allowed_in": "infrared", "gruneisen_parameter": 2.0, "slope_cm-1_per_GPa": 4.2, "kinetic_energy_and_motion": "Bi 54%, Ba 46%"}, {"frequency_cm-1": 72, "symmetry": "B3g", "allowed_in": "Raman", "gruneisen_parameter": 1.8, "slope_cm-1_per_GPa": 4.0, "kinetic_energy_and_motion": "Ba 45%, Bi 37%, Zn 18%"}, {"frequency_cm-1": 75, "symmetry": "Ag", "allowed_in": "Raman", "gruneisen_parameter": 0.9, "slope_cm-1_per_GPa": 2.1, "kinetic_energy_and_motion": "Ba 61%, Bi 39%"}, {"frequency_cm-1": 76, "symmetry": "B1g", "allowed_in": "Raman", "gruneisen_parameter": 2.1, "slope_cm-1_per_GPa": 4.8, "kinetic_energy_and_motion": "Ba 76%, Bi 17%"}, {"frequency_cm-1": 78, "symmetry": "B2u", "allowed_in": "infrared", "gruneisen_parameter": 2.1, "slope_cm-1_per_GPa": 5.0, "kinetic_energy_and_motion": "Ba 54%, Bi 36%"}, {"frequency_cm-1": 78, "symmetry": "B2g", "allowed_in": "Raman", "gruneisen_parameter": 2.0, "slope_cm-1_per_GPa": 4.8, "kinetic_energy_and_motion": "Ba 71%, Zn 19%"}, {"frequency_cm-1": 78, "symmetry": "B1u", "allowed_in": "infrared", "gruneisen_parameter": 1.9, "slope_cm-1_per_GPa": 4.4, "kinetic_energy_and_motion": "Ba 63%, Bi 36%"}, {"frequency_cm-1": 83, "symmetry": "B1g", "allowed_in": "Raman", "gruneisen_parameter": 2.0, "slope_cm-1_per_GPa": 5.0, "kinetic_energy_and_motion": "Ba 56%, Bi 44%"}, {"frequency_cm-1": 86, "symmetry": "Ag", "allowed_in": "Raman", "gruneisen_parameter": 1.9, "slope_cm-1_per_GPa": 5.1, "kinetic_energy_and_motion": "Ba 59%, Bi 41%"}, {"frequency_cm-1": 90, "symmetry": "B3u", "allowed_in": "infrared", "gruneisen_parameter": 2.1, "slope_cm-1_per_GPa": 5.6, "kinetic_energy_and_motion": "Ba 55%, Bi 44%"}, {"frequency_cm-1": 91, "symmetry": "Au", "allowed_in": "neither Raman nor infrared", "gruneisen_parameter": 1.8, "slope_cm-1_per_GPa": 5.1, "kinetic_energy_and_motion": "Bi 61%, Ba 39%"}, {"frequency_cm-1": 96, "symmetry": "B2u", "allowed_in": "infrared", "gruneisen_parameter": 1.6, "slope_cm-1_per_GPa": 4.5, "kinetic_energy_and_motion": "Ba 68%, Bi 31%"}, {"frequency_cm-1": 103, "symmetry": "Ag", "allowed_in": "Raman", "gruneisen_parameter": 1.9, "slope_cm-1_per_GPa": 5.8, "kinetic_energy_and_motion": "Bi 51%, Ba 49%"}, {"frequency_cm-1": 127, "symmetry": "B1u", "allowed_in": "infrared", "gruneisen_parameter": 1.4, "slope_cm-1_per_GPa": 5.4, "kinetic_energy_and_motion": "Zn 90%; stretches Zn–Bi"}, {"frequency_cm-1": 129, "symmetry": "B3g", "allowed_in": "Raman", "gruneisen_parameter": 1.5, "slope_cm-1_per_GPa": 5.8, "kinetic_energy_and_motion": "Zn 82%; stretches Zn–Bi"}, {"frequency_cm-1": 130, "symmetry": "B2g", "allowed_in": "Raman", "gruneisen_parameter": 1.6, "slope_cm-1_per_GPa": 6.2, "kinetic_energy_and_motion": "Zn 77%; stretches Zn–Bi"}, {"frequency_cm-1": 143, "symmetry": "B3u", "allowed_in": "infrared", "gruneisen_parameter": 1.1, "slope_cm-1_per_GPa": 4.8, "kinetic_energy_and_motion": "Zn 79%; stretches Zn–Bi"}, {"frequency_cm-1": 145, "symmetry": "B2u", "allowed_in": "infrared", "gruneisen_parameter": 1.2, "slope_cm-1_per_GPa": 5.4, "kinetic_energy_and_motion": "Zn 80%; stretches Zn–Bi"}, {"frequency_cm-1": 156, "symmetry": "B1g", "allowed_in": "Raman", "gruneisen_parameter": 1.2, "slope_cm-1_per_GPa": 5.7, "kinetic_energy_and_motion": "Zn 78%; stretches Zn–Bi"}], "bulk_modulus_GPa": 33, "percent_change_of_axes_for_1_percent_of_volume": {"a": 0.34, "b": 0.33, "c": 0.33}}, "ground_state": {"method": "r²SCAN+rVV10", "program": "dft", "energy_above_hull_meV_per_atom": 0, "magnetic_order": "none"}, "notes_on_the_results": {"notes": ["A separate calculation of its harmonic spectrum, by frozen waves, found no imaginary mode at its own wavevectors.", "The remaining notes are on the crystal's structure and ground state.", "Spin–orbit coupling takes the ground state's density of states at the Fermi level from 0.00 to 0.07 per eV per atom."]}, "run_times": {"this_property": ["r²SCAN+rVV10 relaxation in a fixed cell, 6 runs (10 atoms, 120 k-points): from 7 s (1 step) to 14 s (3 steps) on 16 vCPUs (AMD EPYC), summing to 65 s.", "r²SCAN+rVV10 finite-difference Γ-point phonons with their ground state, 4 runs (10 atoms): from 2.3 min (120 k-points) to 4.7 min (432 k-points) on 16 vCPUs (AMD EPYC), summing to 16 min.", "Together these used 4.6 vCPU-hours."]}}